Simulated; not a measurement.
{"formula": "Al4Sb3As", "space_group": "P-43m", "property": "a dopant's or impurity's charge states, levels and formation energy", "of": {"defect": "K on Al's site"}, "series": ["Guests on Al's site in Al4Sb3As (P-43m)", "K on Al's site in different crystals"], "results": {"r²SCAN+rVV10": {"method": {"name": "r²SCAN+rVV10 supercell at one k-point, searched from several starting structures in PBEsol, corrected for its size, and set against HSE06's band edges", "program": "VASP 6.6.1 for the supercells and the alignment of the band edges, and our DFT code for the host's permittivities, gap in HSE06 and competing phases, with our own scripts for the search, the relaxations and the size correction", "known_error": "As it's run here, against 16 measured levels of s and p elements on a site (12 in Si or Ge), this method was 0.09 eV off on average, or 7% of the gap (34% at worst), where guessing mid-gap is 31% off. That passed our mark. It gave no value for 2 more. The tests of the method as it's run here weren't blind: the calculation, and our rules for which values count, were refined after results on those cases had been seen, though nothing was fitted to them. Formation energies were checked only for 8 interstitial 3d metals in Si, and were 0.43 eV (16%) from measured ones on average, and mostly too low.", "formation_energies": "They are VASP's, all raised by 0.02 eV, which is our DFT code's difference from it on single points at a charge of −1, each with its own elements. That is because VASP's PAW files here are lighter."}, "values": {"host_band_gap_in_HSE06_eV": 1.42, "stable_charges": [1, 0, -1, -2], "transition_levels": [{"charges": "+1/0", "above_valence_band_eV": 0.26, "below_conduction_band_eV": 1.16}, {"charges": "0/-1", "above_valence_band_eV": 0.51, "below_conduction_band_eV": 0.91}, {"charges": "-1/-2", "above_valence_band_eV": 0.93, "below_conduction_band_eV": 0.49}], "formation_energy_with_fermi_level_at_valence_band_top_eV": {"+3": 3.85, "+2": 3.17, "+1": 3.08, "0": 3.34, "-1": 3.85, "-2": 4.78}, "formation_energy_with_fermi_level_in_mid_gap_eV": 3.14, "growth_for_these_energies": {"favours_the_defect": "most", "chemical_potentials_from_elements_at_0_K_eV": {"K": -1.21, "Al": -0.43}, "in_equilibrium_with": ["the phases into which the crystal would decompose, in its place", "solid AlSb from the Materials Project", "solid KAlSb₄ from the Materials Project", "solid K₂Al₂Sb₃ from the Materials Project"]}, "unpaired_electrons": {"+1": 1, "0": null, "-1": 1, "-2": 0}, "capture_of_a_carrier": {"charge_before": 0, "captures": "electron", "zero_phonon_line_eV": 0.91, "relaxation_energy_eV": 0.37, "mean_phonon_energy_meV": 14, "huang_rhys_factor": null, "classical_barrier_to_nonradiative_capture_eV": 0.21, "emission_peak_if_radiative_eV": 0.55, "emission_width_at_300_K_eV": 0.33}, "further_charges_may_be_stable": true}, "bader_charges": {"method": "Bader's partition of r²SCAN+rVV10's density in our DFT code, on VASP's structures and spins, in units of e. They are usually much smaller than formal charges.", "by_the_cell's_charge": {"+1": {"guest": 0.75, "atom_that_it_replaces": 1.91, "nearest_neighbours": [{"element": "Al", "count": 2, "mean_charge": 1.86, "in_the_perfect_crystal": 1.91}, {"element": "Sb", "count": 3, "mean_charge": -1.47, "in_the_perfect_crystal": -1.87}, {"element": "As", "count": 1, "mean_charge": -1.95, "in_the_perfect_crystal": -2.03}]}, "0": {"guest": 0.73, "atom_that_it_replaces": 1.91, "nearest_neighbours": [{"element": "Al", "count": 2, "mean_charge": 1.87, "in_the_perfect_crystal": 1.91}, {"element": "Sb", "count": 3, "mean_charge": -1.54, "in_the_perfect_crystal": -1.87}, {"element": "As", "count": 1, "mean_charge": -1.97, "in_the_perfect_crystal": -2.03}]}, "−1": {"guest": 0.72, "atom_that_it_replaces": 1.91, "nearest_neighbours": [{"element": "Al", "count": 2, "mean_charge": 1.9, "in_the_perfect_crystal": 1.91}, {"element": "Sb", "count": 3, "mean_charge": -1.67, "in_the_perfect_crystal": -1.87}, {"element": "As", "count": 1, "mean_charge": -1.97, "in_the_perfect_crystal": -2.03}]}, "−2": {"guest": 0.72, "atom_that_it_replaces": 1.91, "nearest_neighbours": [{"element": "Al", "count": 2, "mean_charge": 1.86, "in_the_perfect_crystal": 1.91}, {"element": "Sb", "count": 3, "mean_charge": -1.81, "in_the_perfect_crystal": -1.87}, {"element": "As", "count": 1, "mean_charge": -1.93, "in_the_perfect_crystal": -2.03}]}}}, "second_code": {"method": "Our DFT code repeated the stable states in r²SCAN+rVV10 as single points on VASP's structures and spins, with its own PAW files and its own energies of the elements. It then searched each for a lower electronic state, with the spin free and the atoms held. The structures, the band edges, any change in a larger supercell and any hydrogen-like estimate are taken from the first calculation, so those aren't checked.", "levels_above_valence_band": {"(+1/0)": {"VASP_eV": 0.26, "dft_eV": 0.26, "difference_as_percent_of_the_gap": 0.1}, "(0/−1)": {"VASP_eV": 0.51, "dft_eV": 0.52, "difference_as_percent_of_the_gap": 0.4}, "(−1/−2)": {"VASP_eV": 0.93, "dft_eV": 0.93, "difference_as_percent_of_the_gap": -0.1}}, "formation_energy_from_the_elements_in_mid_gap": {"VASP_eV": 2.34, "dft_eV": 2.36, "difference_as_percent": 0.9}, "search_by_charge": {"+1": "It found no state more than 0.05 eV lower.", "0": "It found no state more than 0.05 eV lower.", "−1": "It found no state more than 0.05 eV lower.", "−2": "It found no state more than 0.05 eV lower."}}, "g0w0": {"method": "Our DFT code ran G₀W₀ from r²SCAN, without spin–orbit coupling, on the host's own cell, with a k-mesh of 4×4×4, and on the defect's closed shells, with the supercell's 48 sites and one k-point. A closed shell's quasiparticle gives the level with the atoms held, and our own code corrects that for the cell's size, taking its charge as a point. VASP's energy of the relaxation that follows is added where an electron leaves, and subtracted where one arrives. A level that takes several electrons at once is the mean of its steps. These levels weren't converged in the cell's size or checked against measurements, and a d or f level can depend strongly on the functional from which G₀W₀ starts.", "host's_gap_eV": 1.66, "levels": {"(−1/−2)": {"r²SCAN+rVV10's_level_as_percent_of_HSE06's_gap": 65, "G₀W₀'s_level_above_its_valence_band_eV": 0.95, "as_percent_of_its_gap": 57, "steps": [{"from_charge": -2, "to_charge": -1, "G₀W₀'s_level_with_the_atoms_held_eV": 0.69, "r²SCAN+rVV10's_relaxation_energy_eV": 0.26}]}}}}, "HSE06": {"method": {"name": "HSE06 supercell at one k-point, with the atoms relaxed from where r²SCAN+rVV10 left them after a search in PBEsol, and corrected for its size", "program": "Our DFT code, after the semilocal runs in VASP 6.6.1, with our own scripts for the search, the relaxations and the size correction", "known_error": "As it's run here, against 18 measured levels of s and p elements on a site (13 in Si or Ge), this method was 0.08 eV off on average, or 9% of the gap (36% at worst), and mostly too high, where guessing mid-gap is 32% off. That passed our mark. The tests of the method as it's run here weren't blind: the calculation, and our rules for which values count, were refined after results on those cases had been seen, though nothing was fitted to them."}, "values": {"host_band_gap_eV": 1.42, "stable_charges": [1, 0, -1, -2], "transition_levels": [{"charges": "+1/0", "above_valence_band_eV": 0.23, "below_conduction_band_eV": 1.19}, {"charges": "0/-1", "above_valence_band_eV": 0.45, "below_conduction_band_eV": 0.98}, {"charges": "-1/-2", "above_valence_band_eV": 0.8, "below_conduction_band_eV": 0.62}], "further_charges_may_be_stable": true}}, "DD-RSH-CAM": {"method": {"name": "DD-RSH-CAM supercell at one k-point, with the atoms relaxed from where r²SCAN+rVV10 left them after a search in PBEsol, and corrected for its size", "program": "Our DFT code, after the semilocal runs in VASP 6.6.1, with our own scripts for the search, the relaxations and the size correction", "known_error": "As it's run here, against 16 measured levels of s and p elements on a site (13 in Si or Ge), this method was 0.10 eV off on average, or 10% of the gap (42% at worst), and mostly too high, where guessing mid-gap is 31% off. That passed our mark. It gave no value for 2 more. The tests of the method as it's run here weren't blind: the calculation, and our rules for which values count, were refined after results on those cases had been seen, though nothing was fitted to them."}, "values": {"host_band_gap_eV": 1.47, "stable_charges": [1, 0, -1, -2], "transition_levels": [{"charges": "+1/0", "above_valence_band_eV": 0.29, "below_conduction_band_eV": 1.18}, {"charges": "0/-1", "above_valence_band_eV": 0.47, "below_conduction_band_eV": 1.0}, {"charges": "-1/-2", "above_valence_band_eV": 0.84, "below_conduction_band_eV": 0.64}], "further_charges_may_be_stable": true}}}, "agreement": "The functionals r²SCAN+rVV10, HSE06 and DD-RSH-CAM agree that this defect can turn positive (a donor level) or negative (an acceptor level), and that it is stable at a charge of +1, 0, −1 and −2. A level counts here however deep it is, and needn't dope the crystal. Further charges may be stable in each. Of the levels that can be compared, (−1/−2) differs most: r²SCAN+rVV10, HSE06 and DD-RSH-CAM put it 65%, 56% and 57% of the way up their gaps, and differ by 9% of the gap. These results aren't independent: the hybrids start from r²SCAN+rVV10's structures and spins, or from each other's, and try no other charge, and r²SCAN+rVV10 takes HSE06's band edges.", "formation_energy_from_the_elements_in_mid_gap": {"about": "The guest comes from its element at 0 K, and any atom that it replaces returns to its own, so no compound limits their chemical potentials. The Fermi level is in the middle of HSE06's gap, and each method has its own lowest charge there. The elements have r²SCAN's structures and magnetic orders in each method, but for weak moments and moves worth under 0.05 eV, and any change that r²SCAN found in a larger supercell is added in each. Unless it's noted otherwise, the r²SCAN and rev-vdW-DF2 values are VASP's, shifted by our DFT code's difference from it on single points in r²SCAN. The HSE06 value comes from the same code and supercells as its levels, with no dispersion forces. The rev-vdW-DF2 value comes from single points in VASP on r²SCAN's structures and spins, at each charge within 0.5 eV of the lowest in r²SCAN. HSE06's and rev-vdW-DF2's formation energies haven't been checked against measurements.", "r²SCAN+rVV10": {"program": "VASP, shifted towards our DFT code", "charge": -1, "energy_eV": 2.36}, "HSE06": {"program": "our DFT code", "charge": -1, "energy_eV": 2.69, "by_charge_with_fermi_level_at_valence_band_top_eV": {"+1": 2.73, "0": 2.96, "−1": 3.4, "−2": 4.2}}, "rev-vdW-DF2": {"program": "VASP, shifted towards our DFT code", "charge": -1, "energy_eV": 2.33}, "agreement": {"on_the_sign": "they agree", "spread_eV": 0.36, "spread_as_percent_of_the_mean_size": 15}}, "explaining_quantities": {"about": "These are for the first supercell, and the charges that came out stable, except those whose energy is only an estimate. Each functional relaxes from the last one's structure, and stops once it's predicted to gain under 8 meV more (16 in r²SCAN, after its first step), so distances may be a few hundredths of an Å off its own minimum, or still the last one's. One k-point can split bonds that should be equal, by as much as 6% for a soft centre in a narrow gap, and so a splitting of that size doesn't show a real distortion. A guest's move off its site may be false too. Orbitals are Kohn–Sham ones at the supercell's one k-point, which misses the band edges, and count from that functional's own valence-band top with no correction for the cell's charge, so they aren't transition levels. The nearest atoms needn't all be bonded.", "host_band_edges_on_r²SCAN+rVV10's_structure_with_the_mean_potentials_aligned": {"r²SCAN+rVV10": {"valence_band_top_eV": 0.0, "conduction_band_bottom_eV": 1.13}, "HSE06": {"valence_band_top_eV": -0.26, "conduction_band_bottom_eV": 1.17}}, "host_static_permittivity_in_r²SCAN_principal_values": [11.3, 11.3, 11.3], "r²SCAN+rVV10": {"moments_and_shares": "within VASP's atomic spheres", "nearest_atoms_of_the_replaced_atom_Å": {"As": [2.51], "Sb": [2.65, 2.65, 2.65]}, "by_charge": {"+1": {"nearest_atoms_Å": {"As": [3.07, 3.81], "Sb": [3.11, 3.13, 3.33], "Al": [3.45, 3.61]}, "guest_off_its_site_Å": 1.2, "largest_move_of_a_host_atom_Å": 1.17, "the_cell's_moment_μB": 1, "moment_on_the_guest_μB": 0.03, "highest_filled_orbital": {"eV": -0.25, "percent_on_the_guest": 3}, "lowest_empty_orbital": {"eV": 0.48, "percent_on_the_guest": 9}}, "0": {"is_settled": false, "nearest_atoms_Å": {"As": [2.97], "Sb": [3.08, 3.09, 3.32], "Al": [3.54, 3.56]}, "guest_off_its_site_Å": 1.0, "largest_move_of_a_host_atom_Å": 0.8, "the_cell's_moment_μB": 2, "moment_on_the_guest_μB": 0.07, "highest_filled_orbital": {"eV": -0.13, "percent_on_the_guest": 5}, "lowest_empty_orbital": {"eV": 0.44, "percent_on_the_guest": 5}}, "-1": {"nearest_atoms_Å": {"As": [2.93], "Sb": [3.06, 3.25, 3.26], "Al": [3.53, 3.56]}, "guest_off_its_site_Å": 1.06, "largest_move_of_a_host_atom_Å": 0.94, "the_cell's_moment_μB": 1, "moment_on_the_guest_μB": 0.02, "highest_filled_orbital": {"eV": 0.12, "percent_on_the_guest": 4}, "lowest_empty_orbital": {"eV": 0.57, "percent_on_the_guest": 5}}, "-2": {"nearest_atoms_Å": {"As": [2.93], "Sb": [3.12, 3.15, 3.16], "Al": [3.54, 3.57, 3.6]}, "guest_off_its_site_Å": 0.91, "largest_move_of_a_host_atom_Å": 1.34, "the_cell's_moment_μB": 0, "highest_filled_orbital": {"eV": 0.15, "percent_on_the_guest": 5}, "lowest_empty_orbital": {"eV": 1.68, "percent_on_the_guest": 1}}}}, "HSE06": {"moments_and_shares": "Hirshfeld's and Voronoi's, in our DFT code", "nearest_atoms_of_the_replaced_atom_Å": {"As": [2.51], "Sb": [2.65, 2.65, 2.65]}, "by_charge": {"+1": {"nearest_atoms_Å": {"As": [3.06], "Sb": [3.14, 3.17, 3.33], "Al": [3.45, 3.64]}, "guest_off_its_site_Å": 1.18, "largest_move_of_a_host_atom_Å": 1.21, "the_cell's_moment_μB": 1, "moment_on_the_guest_μB": 0.05, "highest_filled_orbital": {"eV": -0.26, "percent_on_the_guest": 3}, "lowest_empty_orbital": {"eV": 0.84, "percent_on_the_guest": 6}}, "0": {"nearest_atoms_Å": {"As": [2.97], "Sb": [3.12, 3.13, 3.33], "Al": [3.56, 3.57]}, "guest_off_its_site_Å": 0.98, "largest_move_of_a_host_atom_Å": 0.81, "the_cell's_moment_μB": 2, "moment_on_the_guest_μB": 0.11, "highest_filled_orbital": {"eV": -0.14, "percent_on_the_guest": 4}, "lowest_empty_orbital": {"eV": 0.78, "percent_on_the_guest": 5}}, "-1": {"nearest_atoms_Å": {"As": [2.94], "Sb": [3.09, 3.24, 3.24], "Al": [3.56, 3.59]}, "guest_off_its_site_Å": 1.02, "largest_move_of_a_host_atom_Å": 0.94, "the_cell's_moment_μB": 1, "moment_on_the_guest_μB": 0.05, "highest_filled_orbital": {"eV": 0.1, "percent_on_the_guest": 4}, "lowest_empty_orbital": {"eV": 0.88, "percent_on_the_guest": 5}}, "-2": {"nearest_atoms_Å": {"As": [2.94], "Sb": [3.11, 3.14, 3.15], "Al": [3.57, 3.59, 3.62]}, "guest_off_its_site_Å": 0.89, "largest_move_of_a_host_atom_Å": 1.32, "the_cell's_moment_μB": 0, "highest_filled_orbital": {"eV": 0.11, "percent_on_the_guest": 4}, "lowest_empty_orbital": {"eV": 2.02, "percent_on_the_guest": 1}}}}, "DD-RSH-CAM": {"moments_and_shares": "Hirshfeld's and Voronoi's, in our DFT code", "nearest_atoms_of_the_replaced_atom_Å": {"As": [2.51], "Sb": [2.65, 2.65, 2.65]}, "by_charge": {"+1": {"nearest_atoms_Å": {"As": [3.06], "Sb": [3.14, 3.17, 3.32], "Al": [3.45, 3.63]}, "guest_off_its_site_Å": 1.19, "largest_move_of_a_host_atom_Å": 1.21, "the_cell's_moment_μB": 1, "moment_on_the_guest_μB": 0.05, "highest_filled_orbital": {"eV": -0.25, "percent_on_the_guest": 4}, "lowest_empty_orbital": {"eV": 0.9, "percent_on_the_guest": 6}}, "0": {"nearest_atoms_Å": {"As": [2.97], "Sb": [3.12, 3.13, 3.32], "Al": [3.55, 3.56]}, "guest_off_its_site_Å": 0.99, "largest_move_of_a_host_atom_Å": 0.82, "the_cell's_moment_μB": 2, "moment_on_the_guest_μB": 0.11, "highest_filled_orbital": {"eV": -0.12, "percent_on_the_guest": 4}, "lowest_empty_orbital": {"eV": 0.84, "percent_on_the_guest": 5}}, "-1": {"nearest_atoms_Å": {"As": [2.94], "Sb": [3.09, 3.23, 3.24], "Al": [3.55, 3.58]}, "guest_off_its_site_Å": 1.03, "largest_move_of_a_host_atom_Å": 0.94, "the_cell's_moment_μB": 1, "moment_on_the_guest_μB": 0.04, "highest_filled_orbital": {"eV": 0.1, "percent_on_the_guest": 4}, "lowest_empty_orbital": {"eV": 0.95, "percent_on_the_guest": 5}}, "-2": {"nearest_atoms_Å": {"As": [2.94], "Sb": [3.11, 3.13, 3.14], "Al": [3.56, 3.58, 3.61]}, "guest_off_its_site_Å": 0.9, "largest_move_of_a_host_atom_Å": 1.33, "the_cell's_moment_μB": 0, "highest_filled_orbital": {"eV": 0.1, "percent_on_the_guest": 4}, "lowest_empty_orbital": {"eV": 2.06, "percent_on_the_guest": 1}}}}}, "structure": {"host": {"relaxed_in": "r²SCAN+rVV10", "relaxed_by": "our DFT code", "cell": {"a": 6.035}, "sites": [["Al", "4e", 0.2401, 0.2401, 0.2401], ["Sb", "3c", 0, 0.5, 0.5], ["As", "1a", 0, 0, 0]], "starting_structure": "an ordered model of a disordered alloy, made by putting other elements into a structure from the Materials Project or the Crystallography Open Database and relaxing it with the learned potential PET-OMat"}, "defect_in_r²SCAN+rVV10": {"supercell_vectors_Å": [[-6.035, -6.035, 6.035], [-6.035, 6.035, 6.035], [-6.035, 0.0, -12.07]], "the_16_nearest_atoms_from_the_guest_by_charge_Å": {"+1": [["As", -2.56, -1.38, -1.0], ["Sb", 0.82, 2.43, -1.76], ["Sb", 0.83, -1.77, 2.44], ["Sb", -2.28, 1.58, 1.85], ["Al", 2.17, 0.17, -2.67], ["Al", 2.13, -2.89, 0.42], ["As", 3.44, -1.28, -1.01], ["Al", -1.19, -2.83, -2.41], ["Al", 2.1, 3.44, 0.37], ["Sb", 0.45, -1.38, -3.94], ["Sb", 3.38, 1.65, 1.92], ["Al", 2.12, 0.12, 3.71], ["Al", -1.54, 3.28, -2.39], ["Sb", 0.54, -4.37, -1.09], ["Al", -4.02, -0.02, -2.38], ["Al", -1.18, -2.86, 3.7]], "0, not settled": [["As", -1.14, -2.49, -1.17], ["Sb", -1.49, 1.14, 2.44], ["Sb", 2.45, 1.11, -1.51], ["Sb", 1.86, -2.09, 1.8], ["Al", -2.61, 2.37, 0.36], ["Al", 0.39, 2.36, -2.64], ["Al", -2.51, -1.02, -2.56], ["As", -1.04, 3.71, -1.08], ["Sb", -4.02, 0.68, -1.14], ["Sb", -1.08, 0.69, -4.07], ["Al", 0.46, 2.38, 3.65], ["Al", 3.7, 2.39, 0.38], ["Al", -2.54, -0.96, 3.58], ["Al", 3.64, -0.97, -2.58], ["Sb", 1.96, 3.69, 1.9], ["Al", -2.52, -3.84, 0.29]], "-1": [["As", -1.96, -2.0, -0.87], ["Sb", 2.11, 2.08, -0.73], ["Sb", -1.21, 1.59, 2.57], ["Sb", 1.58, -1.25, 2.56], ["Al", -2.98, -0.04, -1.9], ["Al", 0.0, -3.02, -1.89], ["Al", 0.03, 3.27, -1.85], ["Al", 3.3, 0.0, -1.86], ["Sb", -1.39, 1.57, -3.33], ["Sb", 1.58, -1.43, -3.33], ["Al", -2.94, -2.97, 1.11], ["Al", -2.79, 3.15, 1.19], ["Al", 3.15, -2.81, 1.16], ["Sb", -4.37, 1.63, -0.36], ["Sb", 1.67, -4.42, -0.39], ["As", -1.42, 4.63, -0.34]], "-2": [["As", -1.74, -1.64, -1.7], ["Sb", 2.1, -0.78, 2.17], ["Sb", 2.08, 2.22, -0.81], ["Sb", -0.83, 2.21, 2.1], ["Al", 0.44, -2.47, -2.51], ["Al", -2.54, -2.47, 0.47], ["Al", -2.53, 0.55, -2.5], ["Al", 3.58, -2.27, 0.61], ["Al", 0.53, -2.28, 3.62], ["Al", 3.59, 0.69, -2.3], ["Al", -2.39, 0.71, 3.58], ["Al", 0.59, 3.73, -2.34], ["Al", -2.36, 3.73, 0.62], ["Sb", 2.05, -0.86, -3.87], ["Sb", 2.04, -3.87, -0.91], ["Sb", -0.96, -3.88, 2.07]]}}}, "notes": {"on all the methods": ["Charges from +3 to −2 were calculated, in a supercell of 48 atoms whose images lie 10.5 Å apart. There, at one mean-value k-point, away from Γ, VASP relaxed 98 defect structures with PBEsol, and then, with r²SCAN+rVV10, the best at each charge that the defect held. A relaxation stops, often at its first step in the second functional, once it is predicted to gain under 4 meV more in the first or 8 meV in the second (16 after its first step), and that gain is counted. One that runs out of steps may have up to 50 meV left. The size correction (after Kumagai and Oba) uses a static permittivity of 11.3. Of the structures in PBEsol, 52 began from random distortions, at charges of +2, +1, 0, −1 and −2. Where PBEsol left other forms near the best there, the lowest few were relaxed in r²SCAN+rVV10 too. Last, six in PBEsol began from the best structure of a nearby charge. That stage found no clearly lower state that is counted.", "With r²SCAN+rVV10, VASP also ran the states that are stable or nearly so in a larger supercell, of 96 atoms whose images lie 14.8 Å apart, but at a charge of +1, a carrier that was held in the first cell didn't stay localised there by our test, which can be too strict. So they all keep the first cell's energies, of which that state's is less sure than usual.", "The search was cut short on the side of more positive charges, so one that isn't counted may be stable near the valence band.", "Only the nearest neighbours are listed, so longer bonds may be left out.", "Every value leaves out spin–orbit coupling, which in r²SCAN+rVV10 narrows the host's gap by 0.18 eV (16%).", "The host was relaxed with its symmetry kept. On a coarser k-mesh that both codes took, VASP's gap with the supercell's PAW files differs from our DFT code's in HSE06 by +0.018 eV (+1.3%), and in DD-RSH-CAM by +0.088 eV (+6.0%). The conduction-band bottom is set by our DFT code's gap, so depths below it from VASP's cells would change by as much against VASP's own.", "DD-RSH-CAM's share of exact exchange comes from the electronic permittivity in r²SCAN, and wasn't made self-consistent. Fitted to the screening in the random-phase approximation on r²SCAN's bands, its inverse range is 1.16 Å⁻¹.", "The search can still miss a lower structure. In 91 settled defects of a random sample, twelve further random starting structures at each charge that they held lowered the least energy at some Fermi level by over 0.1 eV in 11, in r²SCAN's first supercell. The median of those falls was 0.4 eV (17% of the gap), and the largest 1.9 eV. Counting unstable charges too, 27 of 424 states fell by over 0.1 eV. This record's values include no such further random structures.", "These energies are the first supercell's alone, at one k-point. ", "To scale any error here, 0.1 eV is 7% of this crystal's gap in HSE06. The tests and other runs of ours that the methods' notes cite mostly used earlier builds of the programs."], "on r²SCAN+rVV10": ["Aligned by the mean electrostatic potential, HSE06's valence-band top lies 0.26 eV below r²SCAN+rVV10's, and its conduction-band bottom 0.04 eV above r²SCAN+rVV10's, whose gap is 1.13 eV with the supercell's settings. Unless it is said below, a deep level stays put while those edges move, so its depth changes by that edge's shift.", "At a charge of −2, it has 1 As at 2.93 Å, 3 Sb at 3.12 to 3.16 Å and 2 Al at 3.54 to 3.57 Å, where Al had 1 As at 2.51 Å and 3 Sb at 2.65 Å, and lies 0.9 Å off the site, and one As atom has moved 1.3 Å away from the defect's site. At a charge of −1, with one unpaired electron and 54% of the atoms' spin on one Sb, it has 1 As at 2.93 Å, 3 Sb at 3.06 to 3.26 Å and 2 Al at 3.53 to 3.56 Å, where Al had 1 As at 2.51 Å and 3 Sb at 2.65 Å, and lies 1.1 Å off the site, and one As atom has moved 0.9 Å away from the defect's site. At a charge of 0, with two unpaired electrons and 59% of the atoms' spin on two Sb, it has 1 As at 2.97 Å, 3 Sb at 3.08 to 3.32 Å and 2 Al at 3.55 Å, where Al had 1 As at 2.51 Å and 3 Sb at 2.65 Å, and lies 1.0 Å off the site, and 2 Sb atoms have moved 0.8 Å away from the defect's site. At a charge of +1, with one unpaired electron and 59% of the atoms' spin on one Sb, it has 1 As at 3.07 Å, 3 Sb at 3.11 to 3.33 Å and 2 Al at 3.45 to 3.61 Å, where Al had 1 As at 2.51 Å and 3 Sb at 2.65 Å, and lies 1.2 Å off the site, and one Sb atom has moved 1.2 Å away from the defect's site, and two Sb have formed a bond of 2.97 Å.", "These energies put the crystal 26 meV per atom above its competing phases of other formulas, which is within the functional's error, so it is taken as level with them, which narrows the chemical potentials' range or fixes them.", "At a charge of 0 the defect can capture an electron from the conduction-band bottom, which frees 0.91 eV. The atoms then move, by 14.9 amu^½ Å in mass-weighted distance, and give 0.37 eV to phonons, so the emission peaks at 0.55 eV. Of that relaxation, 0.04 eV is the correction for the cell's size, mostly for the ions' polarisation beyond it. The motion and its forces are only those within the cell. By the forces that set off that motion, the phonons' mean energy is 14 meV. That makes the band 0.17 eV wide at half its height in the cold, and 0.33 eV at 300 K. The two states' parabolas cross 0.21 eV up, which is the classical barrier to capture without light. Any error in HSE06's gap passes into these energies. Stiff modes rule the phonons' mean energy, and far softer ones the atoms' motion, so that Huang–Rhys factor can't be trusted. In our tests of an earlier version of this method in GaN, emission peaks were 0.15 to 0.9 eV too low, or 4 to 26% of its gap. This capture's relaxation rests on one k-point in the first supercell, and has no usable check on more. ", "At a charge of 0 at least one starting structure didn't settle, or moved atoms too far out for this cell, and is left out. The spin isn't settled, since with no unpaired electrons the charge of 0 lies only about 0.09 eV higher than with two.", "The supercell's shape and volume were held, and the strain around this K reaches its images, so the formation energies may be too high or too low.", "At a charge of +3, where it isn't stable, the last carriers may be the band's own, which only so small a cell holds near the defect.", "The chemical potentials rest on energies at 0 K in r²SCAN+rVV10, by our DFT code, of the elements, the host and any competing phases, each relaxed within its symmetry and searched for lower magnetic states in small cells. Those phases were picked from lists of known and predicted crystals by earlier calculations and learned potentials' estimates, so one may have been missed. Unmeasured cells that seem to be only the host with a little of the guest weren't counted."], "on HSE06": ["Our DFT code then relaxed the perfect cell and eight of the defect's structures in HSE06, on the same lattice but without dispersion forces. The perfect cell's atoms moved by up to 0.01 Å, which gained 0.00 eV, and the defect's structures were given the same moves beforehand. The valence-band top and the gap of 1.42 eV are HSE06's by our DFT code for the crystal's own cell, whose atoms were relaxed likewise, but on a k-mesh and with its symmetry kept. That hardly changed the gap.", "At each structure's end our DFT code searched for a lower electronic state, with the net spin free. The atoms were held in that search, so it can miss a state that is lower only once they have moved. For the states that count it found none more than 0.03 eV lower.", "As the Fermi level rises through the gap, the defect's charge goes from +1 to 0, then −1, then −2. (+1/0) lies 0.23 eV above the valence-band top and 1.19 eV below the conduction-band bottom. (0/−1) lies 0.45 eV above the valence-band top and 0.98 eV below the conduction-band bottom. (−1/−2) lies 0.80 eV above the valence-band top and 0.62 eV below the conduction-band bottom.", "Counting from the valence-band top, the study from r²SCAN+rVV10's energies, in the same gap, has (+1/0) at 0.26 eV; (0/−1) at 0.51 eV; (−1/−2) at 0.93 eV.", "At a charge of −2, it has 1 As at 2.94 Å, 3 Sb at 3.11 to 3.15 Å and 1 Al at 3.57 Å, where Al had 1 As at 2.52 Å and 3 Sb at 2.65 Å, and lies 0.9 Å off the site, and one As atom has moved 1.3 Å away from the defect's site. At a charge of −1, with one unpaired electron and 53% of the atoms' spin on one Sb, it has 1 As at 2.94 Å, 3 Sb at 3.09 to 3.24 Å and 1 Al at 3.56 Å, where Al had 1 As at 2.52 Å and 3 Sb at 2.65 Å, and lies 1.0 Å off the site, and one As atom has moved 0.9 Å away from the defect's site. At a charge of 0, with two unpaired electrons and 55% of the atoms' spin on two Sb, it has 1 As at 2.97 Å, 3 Sb at 3.12 to 3.33 Å and 2 Al at 3.57 Å, where Al had 1 As at 2.52 Å and 3 Sb at 2.65 Å, and lies 1.0 Å off the site, and 2 Sb atoms have moved 0.8 Å away from the defect's site. At a charge of +1, with one unpaired electron and 56% of the atoms' spin on one Sb, it has 1 As at 3.06 Å, 3 Sb at 3.14 to 3.33 Å and 2 Al at 3.45 to 3.64 Å, where Al had 1 As at 2.52 Å and 3 Sb at 2.65 Å, and lies 1.2 Å off the site, and one Sb atom has moved 1.2 Å away from the defect's site, and two Sb have formed a bond of 2.94 Å.", "The defect's own relaxation in HSE06 gained 0.08 eV at +3, 0.02 eV at +2, 0.02 eV at +1, 0.02 eV at 0, 0.01 eV at −1 and 0.01 eV at −2.", "At a charge of −2 the defect can capture a hole from the valence-band top, which frees 0.80 eV. Its luminescence isn't settled, since in one parabola the forces would account for under half of the relaxation within the cell (as where a bond forms or breaks, or more rarely where one k-point sets the two states' unlike orientations apart in energy). The atoms then move, by 10.8 amu^½ Å in mass-weighted distance. Any error in HSE06's gap passes into these energies.", "At a charge of 0 at least one starting structure didn't settle, or moved atoms too far out for this cell, and is left out.", "The charge 0 is stable by only 0.11 eV, which is within this method's error, so it may not be stable at all.", "The search can miss holes that are trapped on separate anions, and the hybrid was given a further start for them only where its notes say so, on one choice of atoms. So a state with several holes may lie lower than any here, by some tenths of an eV or more, which would move or add levels on the valence band's side."], "on DD-RSH-CAM": ["Our DFT code then relaxed the perfect cell and eight of the defect's structures in DD-RSH-CAM, on the same lattice but without dispersion forces. The perfect cell's atoms hardly moved. The valence-band top and the gap of 1.47 eV are DD-RSH-CAM's by our DFT code for the crystal's own cell, whose atoms were relaxed likewise, but on a k-mesh and with its symmetry kept. That hardly changed the gap. DD-RSH-CAM's share of exact exchange falls from 100% at short range to 10% at long range, which is the inverse of the crystal's electronic permittivity, and is half way between at 0.4 Å.", "At each structure's end our DFT code searched for a lower electronic state, with the net spin free. The atoms were held in that search, so it can miss a state that is lower only once they have moved. For the states that count it found none more than 0.03 eV lower.", "As the Fermi level rises through the gap, the defect's charge goes from +1 to 0, then −1, then −2. (+1/0) lies 0.29 eV above the valence-band top and 1.18 eV below the conduction-band bottom. (0/−1) lies 0.47 eV above the valence-band top and 1.00 eV below the conduction-band bottom. (−1/−2) lies 0.84 eV above the valence-band top and 0.64 eV below the conduction-band bottom.", "Counting from the valence-band top, the study from r²SCAN+rVV10's energies, in HSE06's gap of 1.4 eV, has (+1/0) at 0.26 eV; (0/−1) at 0.51 eV; (−1/−2) at 0.93 eV. That puts (+1/0) 1.16 eV, (0/−1) 0.91 eV and (−1/−2) 0.49 eV below HSE06's conduction-band bottom.", "At a charge of −2, it has 1 As at 2.94 Å, 3 Sb at 3.11 to 3.14 Å and 2 Al at 3.56 to 3.58 Å, where Al had 1 As at 2.51 Å and 3 Sb at 2.65 Å, and lies 0.9 Å off the site, and one As atom has moved 1.3 Å away from the defect's site. At a charge of −1, with one unpaired electron and 51% of the atoms' spin on one Sb, it has 1 As at 2.94 Å, 3 Sb at 3.09 to 3.24 Å and 2 Al at 3.57 Å, where Al had 1 As at 2.51 Å and 3 Sb at 2.65 Å, and lies 1.0 Å off the site, and one As atom has moved 0.9 Å away from the defect's site. At a charge of 0, with two unpaired electrons and 54% of the atoms' spin on two Sb, it has 1 As at 2.97 Å, 3 Sb at 3.12 to 3.32 Å and 2 Al at 3.56 Å, where Al had 1 As at 2.51 Å and 3 Sb at 2.65 Å, and lies 1.0 Å off the site, and 2 Sb atoms have moved 0.8 Å away from the defect's site. At a charge of +1, with one unpaired electron and 55% of the atoms' spin on one Sb, it has 1 As at 3.06 Å, 3 Sb at 3.14 to 3.32 Å and 2 Al at 3.45 to 3.63 Å, where Al had 1 As at 2.51 Å and 3 Sb at 2.65 Å, and lies 1.2 Å off the site, and one Sb atom has moved 1.2 Å away from the defect's site, and two Sb have formed a bond of 2.95 Å.", "The defect's own relaxation in DD-RSH-CAM gained 0.05 eV at +3, 0.01 eV at +2, 0.01 eV at +1, 0.01 eV at 0, 0.01 eV at −1 and 0.00 eV at −2.", "At a charge of −2 the defect can capture a hole from the valence-band top, which frees 0.84 eV. Its luminescence isn't settled, since in one parabola the forces would account for under half of the relaxation within the cell (as where a bond forms or breaks, or more rarely where one k-point sets the two states' unlike orientations apart in energy). The atoms then move, by 11.0 amu^½ Å in mass-weighted distance. Any error in DD-RSH-CAM's gap passes into these energies.", "At a charge of 0 at least one starting structure didn't settle, or moved atoms too far out for this cell, and is left out.", "The charge 0 is stable by only 0.09 eV, which is within this method's error, so it may not be stable at all.", "The search can miss holes that are trapped on separate anions, and the hybrid was given a further start for them only where its notes say so, on one choice of atoms. So a state with several holes may lie lower than any here, by some tenths of an eV or more, which would move or add levels on the valence band's side."]}, "run_times": ["HSE06 single point, with a search for lower states, in our DFT code, 2 runs (48 atoms): 87 to 277 s each on 8 vCPUs (AMD EPYC).", "HSE06 relaxation, with a search for lower states, in our DFT code (48 atoms): 15 s on one H200.", "HSE06 band edges of the host in our DFT code (8 atoms): 7 s on 16 vCPUs (AMD EPYC).", "HSE06 relaxation of the host's own cell in our DFT code (8 atoms): 12 s on 8 vCPUs (Intel Xeon).", "HSE06 band edges of the host in our DFT code (8 atoms): 7 s on 8 vCPUs (AMD EPYC).", "HSE06 relaxation, with a search for lower states, in our DFT code, 9 runs (48 atoms): 185 to 932 s each on 8 vCPUs (AMD EPYC, Intel Xeon).", "DD-RSH-CAM single point, with a search for lower states, in our DFT code, 2 runs (48 atoms): 124 to 278 s each on 8 vCPUs (AMD EPYC).", "DD-RSH-CAM relaxation, with a search for lower states, in our DFT code, 10 runs (48 atoms): 78 to 905 s each on 8 vCPUs (AMD EPYC, Intel Xeon).", "DD-RSH-CAM band edges of the host in our DFT code (8 atoms): 8 s on 16 vCPUs (AMD EPYC).", "DD-RSH-CAM relaxation of the host's own cell in our DFT code (8 atoms): 22 s on 8 vCPUs (Intel Xeon).", "DD-RSH-CAM band edges of the host in our DFT code (8 atoms): 44 s on 8 vCPUs (Intel Xeon).", "HSE06 single point of a reference in our DFT code, 2 runs (1 atoms): 9 to 11 s each on 8 vCPUs (AMD EPYC).", "r²SCAN+rVV10 single point, with a search for lower states, in our DFT code, 5 runs (48 atoms): 40 to 99 s each on 8 vCPUs (AMD EPYC, Intel Xeon).", "r²SCAN+rVV10 single point of a reference in our DFT code, 2 runs (1 atoms): 4 s each on 8 vCPUs (AMD EPYC).", "G₀W₀ of the host in our DFT code (8 atoms): 25 s on 16 vCPUs (Intel Xeon).", "G₀W₀ of a doped supercell in our DFT code (48 atoms): 55 s on 16 vCPUs (Intel Xeon)."]}